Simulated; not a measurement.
{"material": "amorphous Hf₀.₅Zr₀.₅O₁.₇₁N₀.₁₉ on Si", "family": "amorphous insulators on silicon, germanium and other cubic channels", "design": {"channel": "Si", "host": "Hf", "guest": "Zr", "share": 0.5, "nitrogen": 0.1}, "what": "one periodic stack of amorphous Hf₀.₅Zr₀.₅O₁.₇₁N₀.₁₉ and Si(001), with two interfaces", "formula": "Hf19Zr19N8O80Si88", "method": "A stack is periodic, with two abrupt interfaces on Si(001), and has no native oxide, interlayer, hydrogen or fixed charge. The insulator has just enough extra anions to take the electrons of the faces' cut bonds. The insulator was melted and quenched between the faces by the learned potential PET-MAD, with every mass set to 25 u, under restraints that keep the channel whole, its back bonds free of anions, the anions apart and the film unpolarised. Then r²SCAN relaxed it for up to about eight steps at one k-point, with the channel's inner planes held, and lined up the two sides by the potentials at their atoms. The insulator's edges are medians over 6 cells of the glass alone, which PET-MAD quenched and r²SCAN relaxed. They are from PBE0 with 1/ε∞ of exact exchange, in one snapshot of PET-MAD's zero-point and 300 K vibrations. The channel's edges are HSE06's at r²SCAN's lattice, with the valence edge raised as spin–orbit coupling raises r²SCAN's. The code is our DFT code, but for the channel's lattice and spin–orbit shift and the glass's ε∞, which are VASP's.", "check_against_measurements": {"summary": "This method failed its check, against internal photoemission from one group on 12 channels and photoemission from seven groups on silicon. Between channels, a change in the insulator's conduction edge over the channel's valence edge was 0.68 eV off (root mean square), where 0.5 was allowed and predicting no change gives 0.70. A change of insulator was 0.69 eV off for electrons, against 0.64, and 0.87 for holes, against 0.92. Without silica, both were about twice as far off as predicting no change. Against internal photoemission, the conduction edges of insulators other than silica lay 0.5 eV too low on silicon, on average, and 0.5 eV too high on germanium. Barriers for holes were 0.7 eV too high on average, and Al₂O₃'s and HfO₂'s on silicon 0.9 to 2.3 eV too high. Nine of the alloy channels weren't compared, SiGe among them. The channel's gap, which the barrier for electrons subtracts, is unchecked, as are the density, the permittivity and the bonds.", "properties": {}}, "caveats": ["The potential feels no long-range field, and it sets where the ions near the interface end up, and so the interface's dipole. Melting eight pairs again in r²SCAN moved their mean barriers by up to 0.7 eV, and the standard errors leave that out.", "A stack has a gap if r²SCAN gives it over 0.3 eV at its one k-point. The others are averaged in, and the mean is unsound if they are the majority.", "By our own rule, a cell is partly crystallised if its cations' strongest Bragg peak is over half a perfect crystal's. Glassy ones have 0.15 to 0.4 of it, and some lie between.", "The hybrid's gaps of these glasses can miss those of real films by about 2 eV either way. Silica's is 9.9 eV against a measured 8.9 (Afanas'ev and Stesmans, 2000)."], "against_photoemission": "This very pair wasn't compared. In the check's Al₂Hf₂O₇ on Si, the insulator's conduction edge over the channel's valence edge is 0.76 eV below one group's measured value, and the barrier for holes is 1.77 eV above one group's measured value. In the check's HfO₂ on Si, the insulator's conduction edge over the channel's valence edge is 0.65 eV below the median of 3 series of measurements (whose values span 0.1 eV), and the barrier for holes is 1.12 eV above the median of 6 series of measurements (whose values span 0.6 eV). In the check's Hf₀.₇Si₀.₃O₂ on Si, the insulator's conduction edge over the channel's valence edge is 0.37 eV below the median of 2 series of measurements (whose values span 0.5 eV), and the barrier for holes is 1.20 eV above the median of 2 series of measurements (whose values span 0.6 eV). In the check's Hf₀.₉Si₀.₁O₂ on Si, the insulator's conduction edge over the channel's valence edge is 0.25 eV below one group's measured value, and the barrier for holes is 0.63 eV above one group's measured value. In the check's ZrO₂ on Si, the insulator's conduction edge over the channel's valence edge is 0.57 eV below the median of 3 series of measurements (whose values span 1.0 eV), and the barrier for holes is 0.30 eV above the median of 3 series of measurements (whose values span 0.6 eV). Nitrogen moves the valence edge, and this design may miss by another amount.", "this_stack": {"electron_barrier_ev": 0.505, "hole_barrier_ev": 3.258, "r2scan_gap_at_one_k_point_ev": 1.008}, "mean_of_all_stacks": {"electron_barrier_ev": 0.899, "hole_barrier_ev": 2.864, "percent_with_a_gap": 100.0}, "partly_crystallised": false, "strongest_bragg_peak_of_the_cations": 0.26, "mean_atom_of_the_channel_faces": {"bonds_to_insulator_anions": 2.0, "bonds_to_insulator_cations": 0.0, "bonds_along_the_face": 0.0, "share_with_under_four_bonds": 0.0}, "largest_force_left_ev_angstrom": 0.094, "quench_ps": 13.8, "structure_from_learned_potential": {"lattice_angstrom": [[10.88, 0.0, 0.0], [0.0, 10.88, 0.0], [0.0, 0.0, 30.326]], "sites_fractional": [["Si", 0.9743, 0.9793, 0.4579], ["Si", 0.273, 0.2653, 0.4313], ["Si", 0.0261, 0.5118, 0.4549], ["Si", 0.2224, 0.7247, 0.4506], ["Si", 0.5347, 0.0214, 0.4471], ["Si", 0.7406, 0.2262, 0.4553], ["Si", 0.4654, 0.472, 0.4511], ["Si", 0.7698, 0.7658, 0.4539], ["Si", 0.1228, 0.3848, 0.3997], ["Si", 0.3915, 0.1179, 0.3983], ["Si", 0.1178, 0.8748, 0.4085], ["Si", 0.3719, 0.6233, 0.4055], ["Si", 0.6286, 0.3757, 0.4101], ["Si", 0.8795, 0.1223, 0.4076], ["Si", 0.6339, 0.8711, 0.4047], ["Si", 0.8786, 0.6219, 0.4096], ["Si", 0.9977, 0.2492, 0.3598], ["Si", 0.248, 0.9951, 0.3603], ["Si", 0.9981, 0.7491, 0.3611], ["Si", 0.2514, 0.5064, 0.357], ["Si", 0.5107, 0.2554, 0.3583], ["Si", 0.7537, 0.0014, 0.3597], ["Si", 0.5, 0.7499, 0.3608], ["Si", 0.7515, 0.4997, 0.3627], ["Si", 0.125, 0.125, 0.3139], ["Si", 0.375, 0.375, 0.3139], ["Si", 0.125, 0.625, 0.3139], ["Si", 0.375, 0.875, 0.3139], ["Si", 0.625, 0.125, 0.3139], ["Si", 0.875, 0.375, 0.3139], ["Si", 0.625, 0.625, 0.3139], ["Si", 0.875, 0.875, 0.3139], ["Si", 0.0, 0.0, 0.2691], ["Si", 0.25, 0.25, 0.2691], ["Si", 0.0, 0.5, 0.2691], ["Si", 0.25, 0.75, 0.2691], ["Si", 0.5, 0.0, 0.2691], ["Si", 0.75, 0.25, 0.2691], ["Si", 0.5, 0.5, 0.2691], ["Si", 0.75, 0.75, 0.2691], ["Si", 0.125, 0.375, 0.2242], ["Si", 0.375, 0.125, 0.2242], ["Si", 0.125, 0.875, 0.2242], ["Si", 0.375, 0.625, 0.2242], ["Si", 0.625, 0.375, 0.2242], ["Si", 0.875, 0.125, 0.2242], ["Si", 0.625, 0.875, 0.2242], ["Si", 0.875, 0.625, 0.2242], ["Si", 0.0, 0.25, 0.1794], ["Si", 0.25, 0.0, 0.1794], ["Si", 0.0, 0.75, 0.1794], ["Si", 0.25, 0.5, 0.1794], ["Si", 0.5, 0.25, 0.1794], ["Si", 0.75, 0.0, 0.1794], ["Si", 0.5, 0.75, 0.1794], ["Si", 0.75, 0.5, 0.1794], ["Si", 0.125, 0.125, 0.1345], ["Si", 0.375, 0.375, 0.1345], ["Si", 0.125, 0.625, 0.1345], ["Si", 0.375, 0.875, 0.1345], ["Si", 0.625, 0.125, 0.1345], ["Si", 0.875, 0.375, 0.1345], ["Si", 0.625, 0.625, 0.1345], ["Si", 0.875, 0.875, 0.1345], ["Si", 0.9968, 0.0048, 0.0907], ["Si", 0.2535, 0.2459, 0.0881], ["Si", 0.9995, 0.5047, 0.0913], ["Si", 0.2531, 0.7424, 0.0885], ["Si", 0.4973, 0.0018, 0.0868], ["Si", 0.7488, 0.2467, 0.0893], ["Si", 0.5003, 0.5028, 0.0894], ["Si", 0.7439, 0.7505, 0.0895], ["Si", 0.1252, 0.3805, 0.0485], ["Si", 0.3706, 0.1203, 0.0375], ["Si", 0.1177, 0.8711, 0.0497], ["Si", 0.3789, 0.6187, 0.0397], ["Si", 0.6246, 0.3762, 0.046], ["Si", 0.8704, 0.1205, 0.0433], ["Si", 0.6227, 0.8744, 0.0427], ["Si", 0.8702, 0.6232, 0.0467], ["Si", 0.9922, 0.2651, 0.0057], ["Si", 0.2474, 0.955, 0.9976], ["Si", 0.9698, 0.7749, 0.0064], ["Si", 0.2646, 0.4702, 0.998], ["Si", 0.4837, 0.2784, 0.9983], ["Si", 0.7621, 0.9789, 0.9957], ["Si", 0.4796, 0.772, 0.9961], ["Si", 0.7832, 0.4687, 0.0025], ["O", 0.9811, 0.0451, 0.6129], ["O", 0.3007, 0.0858, 0.5445], ["O", 0.0982, 0.4474, 0.7453], ["O", 0.8476, 0.2945, 0.7448], ["O", 0.8052, 0.8897, 0.715], ["Hf", 0.8871, 0.0951, 0.5585], ["O", 0.4744, 0.7681, 0.562], ["O", 0.3455, 0.8092, 0.6733], ["O", 0.6395, 0.8897, 0.7755], ["O", 0.074, 0.3189, 0.8143], ["O", 0.6052, 0.0221, 0.8503], ["Hf", 0.6376, 0.4169, 0.9146], ["N", 0.0046, 0.0395, 0.5096], ["O", 0.1751, 0.8913, 0.8171], ["Hf", 0.5908, 0.4109, 0.621], ["O", 0.1758, 0.2653, 0.6961], ["Zr", 0.5907, 0.6252, 0.539], ["Hf", 0.6342, 0.977, 0.7045], ["Zr", 0.3424, 0.2601, 0.5905], ["O", 0.8592, 0.4723, 0.8136], ["Hf", 0.6347, 0.1274, 0.6108], ["O", 0.2409, 0.3296, 0.5379], ["O", 0.6938, 0.7809, 0.8687], ["O", 0.7382, 0.5182, 0.9545], ["O", 0.3688, 0.3551, 0.829], ["O", 0.3717, 0.582, 0.675], ["O", 0.7546, 0.0779, 0.6669], ["O", 0.6163, 0.2724, 0.6745], ["Hf", 0.2361, 0.1571, 0.9345], ["Zr", 0.4676, 0.4653, 0.7848], ["O", 0.8267, 0.7557, 0.797], ["O", 0.3664, 0.358, 0.4573], ["O", 0.3311, 0.6032, 0.7642], ["Hf", 0.4841, 0.965, 0.8049], ["O", 0.6496, 0.5482, 0.8617], ["O", 0.3846, 0.3614, 0.7372], ["Zr", 0.3306, 0.457, 0.8849], ["O", 0.1809, 0.5417, 0.8542], ["O", 0.0996, 0.6754, 0.783], ["Hf", 0.331, 0.9816, 0.6495], ["O", 0.2344, 0.6157, 0.5808], ["O", 0.7962, 0.2509, 0.604], ["O", 0.9657, 0.3699, 0.6667], ["Zr", 0.3612, 0.9006, 0.5337], ["Zr", 0.23, 0.2157, 0.8288], ["O", 0.3458, 0.0853, 0.8049], ["O", 0.8902, 0.3677, 0.9888], ["O", 0.5082, 0.5667, 0.6042], ["O", 0.7244, 0.0227, 0.5692], ["O", 0.2353, 0.3017, 0.8931], ["Zr", 0.7723, 0.9433, 0.829], ["Zr", 0.0462, 0.7103, 0.7187], ["Hf", 0.4305, 0.706, 0.7201], ["Hf", 0.449, 0.212, 0.7042], ["O", 0.3616, 0.8431, 0.7645], ["Zr", 0.2419, 0.4413, 0.6834], ["O", 0.0383, 0.7155, 0.9639], ["O", 0.1788, 0.9763, 0.9487], ["O", 0.9594, 0.5089, 0.5893], ["Hf", 0.102, 0.6272, 0.9141], ["O", 0.9541, 0.6051, 0.8782], ["N", 0.5301, 0.2635, 0.5838], ["Hf", 0.7284, 0.7283, 0.7408], ["O", 0.9395, 0.7584, 0.6545], ["O", 0.1232, 0.1275, 0.7762], ["O", 0.5898, 0.7931, 0.6975], ["Hf", 0.1492, 0.1619, 0.5218], ["N", 0.6954, 0.0306, 0.9506], ["O", 0.3161, 0.0688, 0.7102], ["O", 0.2912, 0.8741, 0.5967], ["Hf", 0.7651, 0.2957, 0.8093], ["Zr", 0.2769, 0.7206, 0.8167], ["Zr", 0.139, 0.4712, 0.5642], ["O", 0.1965, 0.7593, 0.8867], ["O", 0.4116, 0.5926, 0.842], ["Zr", 0.1037, 0.9231, 0.8774], ["O", 0.1803, 0.1802, 0.4609], ["O", 0.5461, 0.0934, 0.7449], ["N", 0.1871, 0.3812, 0.62], ["O", 0.8015, 0.2509, 0.5061], ["O", 0.0852, 0.2143, 0.9683], ["Zr", 0.2087, 0.9766, 0.7549], ["O", 0.1048, 0.5864, 0.675], ["N", 0.0851, 0.8961, 0.7118], ["O", 0.2349, 0.1304, 0.6248], ["O", 0.3497, 0.3492, 0.9833], ["O", 0.8703, 0.872, 0.4673], ["N", 0.4965, 0.5332, 0.4998], ["O", 0.6981, 0.2815, 0.8734], ["O", 0.8733, 0.8761, 0.9875], ["Zr", 0.3655, 0.695, 0.6135], ["O", 0.715, 0.7102, 0.4994], ["Zr", 0.9375, 0.9423, 0.6699], ["O", 0.579, 0.6154, 0.7561], ["Hf", 0.0756, 0.2229, 0.6374], ["O", 0.4316, 0.824, 0.8469], ["O", 0.8087, 0.1134, 0.8103], ["Zr", 0.0406, 0.2667, 0.7422], ["O", 0.0141, 0.2513, 0.5662], ["O", 0.4785, 0.5152, 0.9171], ["O", 0.6108, 0.3522, 0.7857], ["O", 0.7042, 0.4767, 0.5662], ["O", 0.634, 0.1238, 0.4646], ["Hf", 0.533, 0.6965, 0.8837], ["Hf", 0.8064, 0.271, 0.6795], ["O", 0.7515, 0.4618, 0.657], ["Zr", 0.5912, 0.1227, 0.912], ["O", 0.3606, 0.8619, 0.9898], ["Hf", 0.9166, 0.5513, 0.6523], ["O", 0.2647, 0.7977, 0.495], ["O", 0.9876, 0.4517, 0.504], ["O", 0.522, 0.7424, 0.9461], ["O", 0.1607, 0.0971, 0.8752], ["O", 0.8743, 0.625, 0.7194], ["O", 0.4009, 0.3361, 0.6523], ["O", 0.4834, 0.961, 0.4918], ["N", 0.5063, 0.0399, 0.6525], ["O", 0.9699, 0.1478, 0.6901], ["Hf", 0.8016, 0.6387, 0.8468], ["O", 0.1319, 0.613, 0.4705], ["Zr", 0.0467, 0.5012, 0.8064], ["Zr", 0.8531, 0.3849, 0.5506], ["O", 0.9299, 0.9138, 0.865], ["O", 0.4056, 0.1037, 0.9221], ["O", 0.2205, 0.5153, 0.9469], ["N", 0.5679, 0.2822, 0.9516]]}, "structure_after_r2scan": {"lattice_angstrom": [[10.88, 0.0, 0.0], [0.0, 10.88, 0.0], [0.0, 0.0, 30.326]], "sites_fractional": [["Si", 0.9714, 0.9801, 0.4566], ["Si", 0.274, 0.2653, 0.4301], ["Si", 0.0289, 0.5118, 0.4534], ["Si", 0.2222, 0.7268, 0.4486], ["Si", 0.5352, 0.0232, 0.4455], ["Si", 0.7373, 0.23, 0.4514], ["Si", 0.4645, 0.4725, 0.4495], ["Si", 0.7704, 0.7656, 0.4517], ["Si", 0.1236, 0.3841, 0.3991], ["Si", 0.391, 0.1175, 0.3977], ["Si", 0.1165, 0.8764, 0.408], ["Si", 0.372, 0.6246, 0.405], ["Si", 0.6266, 0.3781, 0.4085], ["Si", 0.8787, 0.1236, 0.4068], ["Si", 0.6332, 0.8713, 0.4041], ["Si", 0.8792, 0.6204, 0.409], ["Si", 0.998, 0.2492, 0.3592], ["Si", 0.2477, 0.995, 0.3597], ["Si", 0.9984, 0.7489, 0.3605], ["Si", 0.2516, 0.5071, 0.3566], ["Si", 0.51, 0.2551, 0.3576], ["Si", 0.7533, 0.0014, 0.3591], ["Si", 0.5, 0.7502, 0.3601], ["Si", 0.7515, 0.5002, 0.3615], ["Si", 0.125, 0.125, 0.3139], ["Si", 0.375, 0.375, 0.3139], ["Si", 0.125, 0.625, 0.3139], ["Si", 0.375, 0.875, 0.3139], ["Si", 0.625, 0.125, 0.3139], ["Si", 0.875, 0.375, 0.3139], ["Si", 0.625, 0.625, 0.3139], ["Si", 0.875, 0.875, 0.3139], ["Si", 0.0, 0.0, 0.2691], ["Si", 0.25, 0.25, 0.2691], ["Si", 0.0, 0.5, 0.2691], ["Si", 0.25, 0.75, 0.2691], ["Si", 0.5, 0.0, 0.2691], ["Si", 0.75, 0.25, 0.2691], ["Si", 0.5, 0.5, 0.2691], ["Si", 0.75, 0.75, 0.2691], ["Si", 0.125, 0.375, 0.2242], ["Si", 0.375, 0.125, 0.2242], ["Si", 0.125, 0.875, 0.2242], ["Si", 0.375, 0.625, 0.2242], ["Si", 0.625, 0.375, 0.2242], ["Si", 0.875, 0.125, 0.2242], ["Si", 0.625, 0.875, 0.2242], ["Si", 0.875, 0.625, 0.2242], ["Si", 0.0, 0.25, 0.1794], ["Si", 0.25, 0.0, 0.1794], ["Si", 0.0, 0.75, 0.1794], ["Si", 0.25, 0.5, 0.1794], ["Si", 0.5, 0.25, 0.1794], ["Si", 0.75, 0.0, 0.1794], ["Si", 0.5, 0.75, 0.1794], ["Si", 0.75, 0.5, 0.1794], ["Si", 0.125, 0.125, 0.1345], ["Si", 0.375, 0.375, 0.1345], ["Si", 0.125, 0.625, 0.1345], ["Si", 0.375, 0.875, 0.1345], ["Si", 0.625, 0.125, 0.1345], ["Si", 0.875, 0.375, 0.1345], ["Si", 0.625, 0.625, 0.1345], ["Si", 0.875, 0.875, 0.1345], ["Si", 0.9964, 0.0052, 0.0903], ["Si", 0.2529, 0.247, 0.088], ["Si", 0.9995, 0.5051, 0.0912], ["Si", 0.2524, 0.7428, 0.0885], ["Si", 0.497, 0.0008, 0.0869], ["Si", 0.7495, 0.247, 0.0891], ["Si", 0.5016, 0.5021, 0.0894], ["Si", 0.7436, 0.7509, 0.0893], ["Si", 0.1247, 0.381, 0.048], ["Si", 0.3698, 0.1209, 0.0372], ["Si", 0.1174, 0.8711, 0.049], ["Si", 0.3794, 0.6189, 0.0398], ["Si", 0.6257, 0.3768, 0.0453], ["Si", 0.8708, 0.1217, 0.0424], ["Si", 0.6225, 0.8756, 0.0422], ["Si", 0.8711, 0.6246, 0.046], ["Si", 0.9922, 0.2668, 0.0051], ["Si", 0.2488, 0.955, 0.9974], ["Si", 0.9679, 0.7782, 0.0053], ["Si", 0.2662, 0.47, 0.9985], ["Si", 0.4831, 0.2783, 0.998], ["Si", 0.7608, 0.9814, 0.9955], ["Si", 0.4789, 0.7723, 0.9964], ["Si", 0.7846, 0.4703, 0.0019], ["O", 0.9843, 0.039, 0.6143], ["O", 0.2986, 0.0902, 0.5433], ["O", 0.0712, 0.463, 0.7477], ["O", 0.8426, 0.2951, 0.7441], ["O", 0.8035, 0.8879, 0.7132], ["Hf", 0.8908, 0.0883, 0.5608], ["O", 0.4735, 0.7696, 0.5601], ["O", 0.3455, 0.812, 0.6724], ["O", 0.6411, 0.8927, 0.7754], ["O", 0.0788, 0.3227, 0.8142], ["O", 0.6054, 0.0247, 0.8495], ["Hf", 0.638, 0.4183, 0.9146], ["N", 0.0004, 0.0419, 0.5086], ["O", 0.1783, 0.8962, 0.818], ["Hf", 0.5945, 0.4151, 0.6181], ["O", 0.1719, 0.2775, 0.6966], ["Zr", 0.5905, 0.6262, 0.5369], ["Hf", 0.6341, 0.9796, 0.704], ["Zr", 0.3406, 0.2608, 0.5879], ["O", 0.8532, 0.4688, 0.8158], ["Hf", 0.634, 0.1297, 0.6102], ["O", 0.2352, 0.3322, 0.5362], ["O", 0.695, 0.7844, 0.8693], ["O", 0.7417, 0.5197, 0.953], ["O", 0.3691, 0.3565, 0.8285], ["O", 0.3748, 0.5855, 0.6737], ["O", 0.7512, 0.083, 0.6669], ["O", 0.6142, 0.2773, 0.6726], ["Hf", 0.2369, 0.1603, 0.9357], ["Zr", 0.4638, 0.4693, 0.7845], ["O", 0.8237, 0.75, 0.7964], ["O", 0.3664, 0.3577, 0.4566], ["O", 0.326, 0.6075, 0.7637], ["Hf", 0.4842, 0.9654, 0.8052], ["O", 0.6497, 0.5525, 0.8616], ["O", 0.3846, 0.3668, 0.7356], ["Zr", 0.3325, 0.4563, 0.8856], ["O", 0.1865, 0.5427, 0.8558], ["O", 0.0987, 0.6773, 0.7882], ["Hf", 0.3299, 0.9845, 0.6495], ["O", 0.2355, 0.6207, 0.5791], ["O", 0.7936, 0.251, 0.6023], ["O", 0.9627, 0.3716, 0.6653], ["Zr", 0.3611, 0.9036, 0.5318], ["Zr", 0.2313, 0.2159, 0.8292], ["O", 0.347, 0.0869, 0.8041], ["O", 0.89, 0.3686, 0.9872], ["O", 0.506, 0.5665, 0.6022], ["O", 0.7248, 0.0229, 0.5695], ["O", 0.2379, 0.3017, 0.8929], ["Zr", 0.7722, 0.9464, 0.8293], ["Zr", 0.0472, 0.6942, 0.7237], ["Hf", 0.4277, 0.7094, 0.7199], ["Hf", 0.4492, 0.2166, 0.7037], ["O", 0.3621, 0.8469, 0.7642], ["Zr", 0.2481, 0.4436, 0.6789], ["O", 0.0327, 0.7227, 0.9607], ["O", 0.1788, 0.9793, 0.9489], ["O", 0.9599, 0.5104, 0.5875], ["Hf", 0.1046, 0.6289, 0.9145], ["O", 0.9621, 0.6021, 0.8752], ["N", 0.5282, 0.2653, 0.5826], ["Hf", 0.7253, 0.7289, 0.7404], ["O", 0.9369, 0.756, 0.6507], ["O", 0.1245, 0.1337, 0.7746], ["O", 0.5867, 0.7969, 0.6974], ["Hf", 0.1464, 0.1649, 0.5202], ["N", 0.6956, 0.0308, 0.9491], ["O", 0.3122, 0.0728, 0.7096], ["O", 0.2955, 0.8798, 0.5958], ["Hf", 0.7592, 0.2986, 0.8089], ["Zr", 0.2755, 0.7225, 0.818], ["Zr", 0.1383, 0.4782, 0.5618], ["O", 0.1977, 0.7613, 0.8864], ["O", 0.4131, 0.595, 0.8418], ["Zr", 0.1046, 0.9259, 0.879], ["O", 0.1808, 0.1799, 0.4598], ["O", 0.5462, 0.0962, 0.7435], ["N", 0.1857, 0.3827, 0.6175], ["O", 0.7968, 0.2666, 0.5011], ["O", 0.0821, 0.2185, 0.9661], ["Zr", 0.2069, 0.9793, 0.7557], ["O", 0.1045, 0.585, 0.6746], ["N", 0.0854, 0.8835, 0.7143], ["O", 0.233, 0.1335, 0.6243], ["O", 0.3488, 0.3483, 0.9817], ["O", 0.8692, 0.872, 0.4664], ["N", 0.4934, 0.5354, 0.4984], ["O", 0.6917, 0.2836, 0.8719], ["O", 0.8707, 0.8781, 0.986], ["Zr", 0.3667, 0.7, 0.6121], ["O", 0.7137, 0.7083, 0.4967], ["Zr", 0.9427, 0.9316, 0.6708], ["O", 0.5747, 0.6172, 0.7546], ["Hf", 0.0746, 0.2249, 0.6379], ["O", 0.4331, 0.8257, 0.8468], ["O", 0.8074, 0.1152, 0.8095], ["Zr", 0.0367, 0.2768, 0.7424], ["O", 0.0097, 0.2478, 0.5661], ["O", 0.4806, 0.5174, 0.9168], ["O", 0.6067, 0.3553, 0.7838], ["O", 0.7041, 0.4761, 0.564], ["O", 0.6327, 0.1272, 0.4628], ["Hf", 0.5338, 0.6994, 0.8843], ["Hf", 0.8047, 0.2735, 0.6792], ["O", 0.752, 0.4661, 0.6549], ["Zr", 0.589, 0.1236, 0.9117], ["O", 0.3597, 0.8609, 0.9869], ["Hf", 0.9179, 0.5556, 0.6502], ["O", 0.2647, 0.8019, 0.4928], ["O", 0.9934, 0.4519, 0.5032], ["O", 0.5263, 0.7434, 0.9466], ["O", 0.1607, 0.0992, 0.8753], ["O", 0.8708, 0.6282, 0.7176], ["O", 0.3954, 0.3328, 0.6512], ["O", 0.4836, 0.9638, 0.4907], ["N", 0.505, 0.0426, 0.6517], ["O", 0.9705, 0.1519, 0.6899], ["Hf", 0.802, 0.6426, 0.8486], ["O", 0.1328, 0.615, 0.4688], ["Zr", 0.0415, 0.5021, 0.812], ["Zr", 0.8536, 0.382, 0.5486], ["O", 0.9322, 0.9126, 0.8631], ["O", 0.4045, 0.1032, 0.9207], ["O", 0.2228, 0.5188, 0.9474], ["N", 0.5663, 0.2836, 0.9508]]}, "definitions": "The barrier for holes is the channel's valence edge less the insulator's, and that for electrons is the insulator's conduction edge less the channel's. By our own rule, the glass's valence edge passes over one filled level for every 20 anions, which in oxides usually puts it 0.2 to 0.7 eV under the highest, and with nitrogen can put it further. Its conduction edge passes over up to as many empty levels that are spread over fewer than ten atoms.", "run_times": ["r²SCAN and HSE06 on the channel's crystal in our DFT code (8 atoms): 26 s on 16 vCPUs (Intel Xeon).", "melt, quench and vibrations of the glass with PET-MAD, 6 runs (99 atoms): 913 to 2,389 s each on 4 vCPUs (AMD EPYC, Intel Xeon).", "r²SCAN relaxation of the glass in our DFT code, 6 runs (99 atoms): 178 to 610 s each on 16 vCPUs (Intel Xeon).", "levels of the glass in our DFT code, once with HSE06 and twice with dielectric-dependent PBE0, 6 runs (99 atoms): 324 to 1,142 s each on 16 vCPUs (AMD EPYC, Intel Xeon).", "melt and quench of the insulator on the channel with PET-MAD, 10 runs (214 atoms): 568 to 1,308 s each on 16 vCPUs (AMD EPYC, Intel Xeon).", "r²SCAN relaxation of the stack in our DFT code, 10 runs (214 atoms): 130 to 380 s each on 16 vCPUs (AMD EPYC, Intel Xeon)."]}